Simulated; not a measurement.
{"formula": "Ca4Al", "space_group": "Ibam", "property": "electric field gradients and quadrupole couplings", "method": {"name": "r²SCAN", "program": "dft", "known_error": "In our tests on 74 crystals, none a known magnet or with a U, 83 quadrupole couplings lay typically 10% from the measured ones, but small ones can be far off, and in four salts with nearly degenerate d orbitals Fe's Mössbauer splittings were mostly 1.6 to 3 times too large."}, "notes": ["The gradients are for atoms at rest. Vzz is the tensor's principal value of largest size. A coupling is the size of eQVzz/h, for the isotope's tabulated quadrupole moment Q (Stone, IAEA, INDC(NDS)-0833, 2021). A site's number counts its element's sites in the structure's order.", "The gradients are those of the magnetic state, whose order, uneven filling of the orbitals or slight distortion can give a site a gradient or an asymmetry that the structure's symmetry forbids. Where it makes a site's atoms differ, the largest is given. An NQR line leaves out the hyperfine field of that order, which would split it."], "caution": "Some of these results are doubtful; see the notes after them.", "values": {"sites": {"Ca1": {"Vzz_1e21_V_per_m2": 1.65, "asymmetry": 0.63, "isotope": "43Ca", "quadrupole_coupling_size_MHz": 1.63, "highest_NQR_line_MHz": 0.335}, "Ca2": {"Vzz_1e21_V_per_m2": 2.02, "asymmetry": 0.02, "isotope": "43Ca", "quadrupole_coupling_size_MHz": 1.99, "highest_NQR_line_MHz": 0.427}, "Al": {"Vzz_1e21_V_per_m2": 1.88, "asymmetry": 0.79, "Vzz_axis": "along c (towards a neighbouring Al)", "isotope": "27Al", "quadrupole_coupling_size_MHz": 6.67, "highest_NQR_line_MHz": 1.83}}}, "structure": {"cell": {"a": 7.523, "b": 15.422, "c": 6.477}, "sites": [["Ca", "8j", 0.1475, 0.1703, 0], ["Ca", "8j", 0.1736, 0.4191, 0], ["Al", "4a", 0, 0, 0.25]], "relaxed_in": "r²SCAN", "starting_structure": "a calculated one from the Alexandria database"}, "ground_state": {"method": "r²SCAN", "program": "dft", "energy_above_hull_meV_per_atom": 72, "magnetic_order": "ferromagnetic", "kind_of_order_is_decided_in_this_method": false}, "notes_on_the_results": {"notes": ["At Al, a coarser mesh of k-points changes the gradient by 11%.", "By Löwdin's projections, Al's p orbital along the axis of Vzz holds 0.72 electrons, and the two across it 1.07 each on average. These counts move charge from anions to cations, so they compare only between sites with like neighbours, and to about 0.03 electron. In our tests such counts followed large changes of a gradient, but not always those of about 10%.", "At Ca1 and Ca2, a coarser mesh of k-points may change the gradient by up to a quarter, or by 0.04 × 10²¹ V/m² where it is small.", "The remaining notes are on the crystal's structure and ground state.", "The magnetic order is undecided, since no order with opposed spins was tried. DFT often gives a metal weak moments that the real one lacks, so this one's may not be real."]}, "run_times": {"this_property": ["r²SCAN single point with electric field gradients, 2 runs (10 atoms, spin-polarised): 90 s (600 k-points) and 2.0 min (1,176 k-points) on 16 vCPUs (AMD EPYC).", "r²SCAN single point (10 atoms, 240 k-points, spin-polarised): 41 s on 16 vCPUs (AMD EPYC).", "Together these used 67 vCPU-minutes."]}}